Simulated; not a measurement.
{"formula": "KPaP2", "space_group": "R-3m", "property": "Bader charges", "method": {"name": "r²SCAN+rVV10, with Bader's analysis of the density", "program": "our DFT code", "known_error": "In our tests on over 100 crystals, our DFT code's and VASP's mean charges of an element differed by 0.01 e in the median, and by about 0.3 e at most, in perchlorates, where our DFT code's match a calculation with all the electrons."}, "notes": ["A Bader charge is not an oxidation state: in a salt it's usually smaller, and in an alloy it also counts how the atoms share the space.", "Our own script averages the atoms' charges, and gives any maximum of the density on a bond between two like atoms of a non-metal or metalloid to those atoms.", "The values leave out spin–orbit coupling.", "The remaining notes are on the crystal's structure and ground state.", "Few compounds of Pa have been made, so a missing competing phase is likelier than usual.", "The gap in r²SCAN+rVV10 is typically 20 to 30% too narrow, by our tests."], "values": {"mean_charges_e": {"K": 0.78, "Pa": 2.01, "P": -1.39}, "mean_basin_volumes_Å3": {"K": 21.9, "Pa": 20.9, "P": 33.5}}, "structure": {"cell": {"a": 4.153, "c": 22.04}, "sites": [["K", "3a", 0, 0, 0], ["Pa", "3b", 0, 0, 0.5], ["P", "6c", 0, 0, 0.2289]], "relaxed_in": "r²SCAN+rVV10", "starting_structure": "a calculated one from the Alexandria database"}, "ground_state": {"method": "r²SCAN+rVV10", "program": "our DFT code", "energy_above_hull_meV_per_atom": 0, "magnetic_order": "none"}, "run_times": {"this_property": ["Our DFT code, r²SCAN+rVV10 single point with Bader charges (4 atoms, 392 k-points): 29 s on 4 vCPUs (Intel Xeon)."]}}